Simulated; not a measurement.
{"formula": "Zn5TeSe4", "space_group": "I-4m2", "property": "point defect", "of": {"defect": "Te on Se's site", "site": ["Se", "4f", 0, 0.5, 0.6451]}, "method": {"name": "HSE06 supercell at one k-point, with the atoms held where r²SCAN left them after a search in PBEsol, and corrected for its size", "program": "VASP 6.6.1, with our DFT code for the band gap and the permittivities, and pydefect 0.10.1 for the correction"}, "notes": ["An electron that might trap itself beside it wasn't sought. Only the nearest neighbours are listed, so longer bonds may be left out.", "The remaining notes are on the crystal's structure and ground state.", "The gap in r²SCAN is typically 20 to 30% too narrow, by our tests.", "With spin–orbit coupling a gap in r²SCAN is usually too narrow, so it needn't be nearer the real one than the gap without."], "structure": {"cell": {"a": 4.078, "c": 28.681}, "sites": [["Zn", "2a", 0, 0, 0], ["Zn", "4e", 0, 0, 0.1937], ["Zn", "4e", 0, 0, 0.4033], ["Te", "2c", 0, 0.5, 0.25], ["Se", "4f", 0, 0.5, 0.0483], ["Se", "4f", 0, 0.5, 0.6451]], "relaxed_in": "r²SCAN", "starting_structure": "a calculated one from the Materials Project"}, "values": {"host_band_gap_eV": 2.07, "stable_charges": [0], "transition_levels": []}, "ground_state": {"method": "r²SCAN", "program": "our DFT code", "energy_above_hull_meV_per_atom": 15, "magnetic_order": "none"}, "notes_on_the_results": {"notes": ["Charges from +2 to −2 were calculated, in a supercell of 90 atoms whose images lie 12.2 Å apart. There, at one mean-value k-point, away from Γ, VASP relaxed 15 defect structures with PBEsol, and then, with r²SCAN, the best at each charge that the defect held. A relaxation stops, often at its first step in the second functional, once it is predicted to gain under 4 meV more in the first or 8 meV in the second, and that gain is counted. One that runs out of steps may have up to 50 meV left. The size correction (after Kumagai and Oba) uses a static permittivity of 9.7 to 9.8 by axis. Of two sites it is on the one that is lowest at a charge of 0, by 0.04 eV in PBEsol. Its other charges were started only there, and on another site its levels may differ.", "VASP then ran HSE06 on one of the defect's structures and on the perfect cell, with the atoms held. Those are the states that were stable in r²SCAN or might become so, and the hybrid hasn't tested any other charge. The valence-band top is the perfect cell's highest level, moved by r²SCAN's step from its k-point to the true top, and the gap of 2.1 eV is HSE06's by our DFT code. These values leave out spin–orbit coupling, which narrows the ground state's gap by 0.21 eV.", "The defect is neutral at every Fermi level, with no level found in the gap. No positive state was found to be stable in the gap. No negative state was found to be stable in the gap.", "Counting from the valence-band top, the study from r²SCAN's energies, in the same gap, has no level in the gap.", "At a charge of 0, it has 4 Zn at 2.60 Å, where Se had 4 Zn at 2.47 Å."], "on_the_method": {"known_error": "This sort of defect wasn't checked systematically, but donors' levels deeper than 0.1 eV were 0.3 eV from measured ones on average, and anion vacancies' 0.5 eV."}}, "run_times": {"this_property": ["Our DFT code, r²SCAN single point (10 atoms, 49 k-points): 7 s on 4 vCPUs (Intel Xeon 6975P-C).", "Our DFT code, HSE06 single point (10 atoms, 49 k-points): 40 s on 16 vCPUs (Intel Xeon).", "Our DFT code, r²SCAN single point with band energies (10 atoms, 81 k-points, bands at 4 k-points): 9 s on 4 vCPUs (Intel Xeon 6975P-C).", "Our DFT code, r²SCAN DFPT Γ-point phonons, permittivity and Born charges with their ground state (10 atoms, 81 k-points, 392-point k-mesh for the density and further k-points of its own for the field's response): 68 s on 16 vCPUs (AMD EPYC).", "pydefect, finite-size charge corrections, 11 runs: 2 to 3 s each on 4 vCPUs, summing to 23 s.", "Its runs, timed or not, include those on the perfect crystal, and the semilocal search for the defect's structures."]}}